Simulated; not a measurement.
{"formula": "Y4SnGeC", "space_group": "Cmcm", "property": "band gap", "method": {"name": "HSE06, without phonons or spin–orbit coupling, but for the values that name the coupling", "program": "dft", "known_error": "In our tests HSE06 closed several narrow gaps, of up to 0.3 eV, and an optical one of 0.75 eV. A zero can also be false where the real crystal has a lower symmetry."}, "structure": {"cell": {"a": 6.699, "b": 15.576, "c": 6.706}, "sites": [["Y", "4c", 0, 0.0824, 0.25], ["Y", "4c", 0, 0.4104, 0.25], ["Y", "8d", 0.25, 0.25, 0], ["Sn", "4c", 0, 0.6084, 0.25], ["Ge", "4c", 0, 0.8861, 0.25], ["C", "4c", 0, 0.2488, 0.25]], "relaxed_in": "r²SCAN", "starting_structure": "a calculated one from the Alexandria database"}, "values": {"band_gap_eV": 0.0, "band_gap_with_spin_orbit_eV": 0.0}, "ground_state": {"method": "r²SCAN", "program": "dft", "energy_above_hull_meV_per_atom": 48, "band_gap_eV": 0.0, "band_gap_with_spin_orbit_eV": 0.0, "magnetic_order": "none"}, "notes_on_the_results": {"notes": ["The valence and conduction bands overlap, by at least 0.41 eV.", "When HSE06 is made self-consistent with spin–orbit coupling, any gap is still under 0.05 eV."]}, "run_times": {"this_property": ["HSE06 single point with band energies (14 atoms, 48 k-points, bands at 6 k-points): 55 s on 16 vCPUs (Intel Xeon).", "HSE06+SOC single point with band energies (14 atoms, 48 k-points, bands at 2 k-points): 4.0 min on 32 vCPUs (Intel Xeon).", "Together these used 2.4 vCPU-hours."]}}